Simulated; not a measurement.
{"formula": "YRh3Si2", "space_group": "Imma", "property": "surface energy and work function", "of": {"face": "(1 1 0)", "termination": "half a plane of Rh, with Si at 0.45 Å beneath it as cut"}, "method": {"name": "r²SCAN on a slab", "program": "dft", "known_error": "In our r²SCAN tests, work functions were 0.2 eV too low on average and up to 0.7 (37 faces of 16 crystals), and five elements' mean surface energies within 21% of measurement; compounds' are untested."}, "notes": ["The surface stress is rough: in our test on one face of a metal, it went from 0.8 to 1.9 N/m with the mesh and the thickness.", "The cut leaves half of one plane on each side, and a face that ends in a whole plane can have very different values.", "The cut breaks 18.2 Rh–Si (2.40 to 2.45 Å), 18.2 Y–Rh (3.07 to 3.53 Å), 9.1 Rh–Rh (2.77 to 3.07 Å), 6.1 Y–Si (3.18 Å), 3.0 Si–Si (2.62 Å) and 3.0 Y–Y (3.60 Å) bonds per nm², for the two new faces together.", "The slab is bare and stoichiometric. A learned potential (PET-OMat) chose its cut and starting positions, from which r²SCAN relaxed it, with its middle held. A reconstruction may have been missed, and no other thickness was tried."], "caution": "The crystal's structure or ground state is in some doubt; see the notes after the results.", "structure": {"cell": {"a": 7.133, "b": 9.571, "c": 5.522}, "sites": [["Y", "4e", 0, 0.25, 0.7081], ["Rh", "4c", 0.25, 0.25, 0.25], ["Rh", "8f", 0.2848, 0, 0], ["Si", "8h", 0, 0.078, 0.1954]], "relaxed_in": "r²SCAN", "starting_structure": "a calculated one from the Materials Project", "slab": {"atoms": 48, "thickness_A": 11.4, "surface_cell": {"a": 6.58, "b": 10.21, "gamma": 79.1}}}, "values": {"surface_energy_J_per_m2": 2.14, "work_function_eV": 4.44, "tensile_surface_stress_averaged_over_directions_N_per_m": 1.2, "outer_atoms_move_out_from_slab_middle_A": {"Rh": -0.28}}, "ground_state": {"method": "r²SCAN", "program": "dft", "energy_above_hull_meV_per_atom": 0, "magnetic_order": "none"}, "notes_on_the_results": {"notes": ["Another cut of this face gives 2.19 J/m², as the mean of its two sides.", "Another cut of this face gives 2.17 J/m², as the mean of its two sides.", "The remaining notes are on the crystal's structure and ground state.", "Learned potentials relaxed some other structures of this formula and put them higher, and DFT didn't calculate them, so one may still be lower."]}, "run_times": {"this_property": ["The learned potential PET-OMat, first guess at the structure, which DFT may not use (12 atoms): 9 s on 4 vCPUs (Intel Xeon).", "The learned potential PET-OMat, screening and relaxations of candidate slabs, 3 runs (at most 112 atoms): from 58 s (1 face) to 3.8 min (12 faces) on 16 vCPUs (Intel Xeon), summing to 5.7 min.", "r²SCAN relaxation in a fixed cell, 6 runs (cell with vacuum): from 54 s (36 atoms, 42 k-points, 5 steps) to 2.4 min (48 atoms, 28 k-points, 5 steps) on 16 vCPUs (AMD EPYC), summing to 8.6 min.", "r²SCAN single point, 12 runs: from 29 s (12 atoms, 1,215 k-points) to 2.6 min (48 atoms, 50 k-points, cell with vacuum) on 16 vCPUs (AMD EPYC), summing to 15 min.", "Together these used 7.8 vCPU-hours.", "These runs were for 6 cuts of its faces together."]}}